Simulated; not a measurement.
{"formula": "Mg2Ni3Ge2", "space_group": "R3m", "property": "electric field gradients and quadrupole couplings", "method": {"name": "r²SCAN", "program": "our DFT code", "known_error": "In our tests on 74 crystals, 83 quadrupole couplings of various elements lay typically 10% from the measured ones, and within 25% four times in five, though small ones can be far off."}, "notes": ["The gradients are for atoms at rest. Vzz is the tensor's principal value of largest size. A coupling is the size of eQVzz/h, for the isotope's tabulated quadrupole moment Q (Stone, IAEA, INDC(NDS)-0833, 2021). A site's number counts its element's sites in the structure's order."], "caution": "Some of these results are doubtful; see the notes after them.", "structure": {"cell": {"a": 4.111, "c": 19.882}, "sites": [["Mg", "3a", 0, 0, 0], ["Mg", "3a", 0, 0, 0.4818], ["Ni", "3a", 0, 0, 0.1244], ["Ni", "3a", 0, 0, 0.6111], ["Ni", "3a", 0, 0, 0.8699], ["Ge", "3a", 0, 0, 0.2448], ["Ge", "3a", 0, 0, 0.7421]], "relaxed_in": "r²SCAN", "starting_structure": "a calculated one from the Open Quantum Materials Database"}, "values": {"sites": {"Mg1": {"Vzz_1e21_V_per_m2": -1.59, "asymmetry": 0.0, "Vzz_axis": "along c (towards a neighbouring Ni)", "isotope": "25Mg", "quadrupole_coupling_size_MHz": 7.66, "highest_NQR_line_MHz": 2.3}, "Mg2": {"Vzz_1e21_V_per_m2": 1.58, "asymmetry": 0.0, "Vzz_axis": "along c (towards a neighbouring Ni)", "isotope": "25Mg", "quadrupole_coupling_size_MHz": 7.58, "highest_NQR_line_MHz": 2.27}, "Ni1": {"Vzz_1e21_V_per_m2": 2.57, "asymmetry": 0.0, "isotope": "61Ni", "quadrupole_coupling_size_MHz": 10.1, "highest_NQR_line_MHz": 5.03}, "Ni2": {"Vzz_1e21_V_per_m2": -2.4, "asymmetry": 0.0, "isotope": "61Ni", "quadrupole_coupling_size_MHz": 9.41, "highest_NQR_line_MHz": 4.71}, "Ni3": {"Vzz_1e21_V_per_m2": 1.4, "asymmetry": 0.0, "isotope": "61Ni", "quadrupole_coupling_size_MHz": 5.49, "highest_NQR_line_MHz": 2.75}, "Ge1": {"Vzz_1e21_V_per_m2": 3.07, "asymmetry": 0.0, "isotope": "73Ge", "quadrupole_coupling_size_MHz": 14.6, "highest_NQR_line_MHz": 2.43}, "Ge2": {"Vzz_1e21_V_per_m2": -2.05, "asymmetry": 0.0, "isotope": "73Ge", "quadrupole_coupling_size_MHz": 9.71, "highest_NQR_line_MHz": 1.62}}}, "ground_state": {"method": "r²SCAN", "program": "our DFT code", "energy_above_hull_meV_per_atom": 63, "magnetic_order": "none"}, "notes_on_the_results": {"notes": ["The gradient at Ni1, Ni2 and Ni3 is less sure than the known error says. In our repeats of gradients over 0.3 × 10²¹ V/m² that passed our other checks, our DFT code's and VASP's sizes differed by over a quarter at 17 of 48 sites of Ni and 12 of 44 of Ir, against 4% of all others.", "At Ni1, Ni2, Ni3, Ge1 and Ge2, a coarser mesh of k-points may change the gradient by up to a quarter, or by 0.04 × 10²¹ V/m² where it is small.", "The remaining notes are on the crystal's structure and ground state.", "Another structure of this formula, one built by analogy with a form of Ca₂Ni₃Ge₂, in space group Pmma, lies 27 meV per atom below the crystal."]}, "run_times": {"this_property": ["Our DFT code, r²SCAN single point with electric field gradients (7 atoms, 4,000 k-points): 15 s on 16 vCPUs (AMD EPYC).", "Our DFT code, r²SCAN single point with electric field gradients (7 atoms, 2,048 k-points): 89 s on 4 vCPUs (Intel Xeon).", "Together these used 9.9 vCPU-minutes."]}}